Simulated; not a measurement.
{"series": "Core levels after a step on several surfaces: aniline dissociates at a bond to H", "what_changes": "the surface", "about": "These values are gathered from the members' own records, and the series may have further members that aren't given here. A pair of members is compared in the methods that have both. The methods disagree on it if two put it in opposite orders, each by more than any stated margin, and it's otherwise too close to tell if one is within that margin. Signs are counted likewise. A percentage is null where the mean size is within the margin. Agreement between methods doesn't show that they're right.", "quantities": [{"quantity": "N 1s binding energy from the Fermi level, in eV", "methods_and_checks": ["Plane-wave PAW DFT in VASP 6.6.1, as the difference of total energies with and without a core hole, corrected on a surface for the hole's periodic images. Each functional takes the same structure, which r²SCAN+rVV10 in our DFT code relaxed, mostly from a learned potential's proposal. Each element's binding energies are tied to one measured line, so the functionals' agreement on their size shows little, and it's their changes between members that test them. The runs have a frozen core, and on our test molecules r²SCAN's 2p shifts of Al, Si, P and S were on average 6 to 7% larger than all-electron PySCF's, by up to 0.6 eV, and some metals' were off by as large a share or more. A small shift whose initial- and final-state parts nearly cancel can be off by a larger one. A member with unlike atoms of an element gives the sort that its note names. Unless the quantity names an element, that atom can be of another element from one member to the next, as the one that binds comes first. Outside metals each face has its own zero, its vacuum level, so a change of binding energy between faces includes that of their potentials, and spectra wouldn't show it as it stands. Members can differ in their site and coverage, and their own records have the known errors."], "members": [{"member": "bare Co(0001)", "note": "1s of N in C6H6N, bonded to H and C, and to 2 Co of the surface; its sort is unchecked against measurements", "r²SCAN": 398.22, "RPBE": 398.17, "PBEsol": 398.28}, {"member": "bare Cu(111)", "note": "1s of N in C6H6N, bonded to H and C, and to 2 Cu of the surface; its sort is unchecked against measurements", "r²SCAN": 397.85, "RPBE": 397.88, "PBEsol": 397.98}, {"member": "bare Mo(110)", "note": "1s of N in C6H6N, bonded to H and C, and to 2 Mo of the surface; its sort is unchecked against measurements", "r²SCAN": 398.49, "RPBE": 398.5, "PBEsol": 398.63}, {"member": "bare Ru(0001)", "note": "1s of N in C6H6N, bonded to H and C, and to Ru of the surface; its sort is unchecked against measurements", "r²SCAN": 397.45, "RPBE": 397.47, "PBEsol": 397.56}, {"member": "bare W(110)", "note": "1s of N in C6H6N, bonded to H and C, and to 2 W of the surface; its sort is unchecked against measurements", "r²SCAN": 398.51, "RPBE": 398.55, "PBEsol": 398.69}], "agreement": {"margin": 0.1, "all methods": {"on_each_member's_sign": {"agree": 5, "disagree": 0}, "on_each_pair's_order": {"agree": 9, "disagree": 0, "too_close_to_tell": 1}}, "RPBE against r²SCAN": {"on_each_member's_sign": {"agree": 5, "disagree": 0}, "on_each_pair's_order": {"agree": 9, "disagree": 0, "too_close_to_tell": 1}, "mean_difference": 0.01, "mean_absolute_difference_as_percent_of_the_mean_size": 0.0, "mean_absolute_difference_in_changes_between_members_as_percent_of_their_mean_size": 7.2}, "PBEsol against r²SCAN": {"on_each_member's_sign": {"agree": 5, "disagree": 0}, "on_each_pair's_order": {"agree": 9, "disagree": 0, "too_close_to_tell": 1}, "mean_difference": 0.124, "mean_absolute_difference_as_percent_of_the_mean_size": 0.0, "mean_absolute_difference_in_changes_between_members_as_percent_of_their_mean_size": 9.8}}}, {"quantity": "C 1s binding energy from the Fermi level, in eV", "methods_and_checks": ["Plane-wave PAW DFT in VASP 6.6.1, as the difference of total energies with and without a core hole, corrected on a surface for the hole's periodic images. Each functional takes the same structure, which r²SCAN+rVV10 in our DFT code relaxed, mostly from a learned potential's proposal. Each element's binding energies are tied to one measured line, so the functionals' agreement on their size shows little, and it's their changes between members that test them. The runs have a frozen core, and on our test molecules r²SCAN's 2p shifts of Al, Si, P and S were on average 6 to 7% larger than all-electron PySCF's, by up to 0.6 eV, and some metals' were off by as large a share or more. A small shift whose initial- and final-state parts nearly cancel can be off by a larger one. A member with unlike atoms of an element gives the sort that its note names. Unless the quantity names an element, that atom can be of another element from one member to the next, as the one that binds comes first. Outside metals each face has its own zero, its vacuum level, so a change of binding energy between faces includes that of their potentials, and spectra wouldn't show it as it stands. Members can differ in their site and coverage, and their own records have the known errors."], "members": [{"member": "bare Co(0001)", "note": "1s of C in C6H6N, bonded to H and 2 C, and to 2 Co of the surface; its sort is unchecked against measurements", "r²SCAN": 284.7, "RPBE": 284.65, "PBEsol": 284.73}, {"member": "bare Cu(111)", "note": "1s of C in C6H6N, bonded to H and 2 C, and to Cu of the surface; its sort is unchecked against measurements", "r²SCAN": 284.27, "RPBE": 284.25, "PBEsol": 284.29}, {"member": "bare Mo(110)", "note": "1s of C in C6H6N, bonded to H and 2 C, and to 2 Mo of the surface; its sort is unchecked against measurements", "r²SCAN": 284.59, "RPBE": 284.58, "PBEsol": 284.68}, {"member": "bare Ru(0001)", "note": "1s of C in C6H6N, bonded to H and 2 C, and to Ru of the surface; the mean of 3 at 284.20 and 2 at 284.53 in r²SCAN; its sort is unchecked against measurements", "r²SCAN": 284.33, "RPBE": 284.33, "PBEsol": 284.41}, {"member": "bare W(110)", "note": "1s of C in C6H6N, bonded to N and 2 C, and to W of the surface; its sort is unchecked against measurements", "r²SCAN": 285.33, "RPBE": 285.34, "PBEsol": 285.49}], "agreement": {"margin": 0.1, "all methods": {"on_each_member's_sign": {"agree": 5, "disagree": 0}, "on_each_pair's_order": {"agree": 8, "disagree": 0, "too_close_to_tell": 2}}, "RPBE against r²SCAN": {"on_each_member's_sign": {"agree": 5, "disagree": 0}, "on_each_pair's_order": {"agree": 8, "disagree": 0, "too_close_to_tell": 2}, "mean_difference": -0.014, "mean_absolute_difference_as_percent_of_the_mean_size": 0.0, "mean_absolute_difference_in_changes_between_members_as_percent_of_their_mean_size": 5.6}, "PBEsol against r²SCAN": {"on_each_member's_sign": {"agree": 5, "disagree": 0}, "on_each_pair's_order": {"agree": 8, "disagree": 0, "too_close_to_tell": 2}, "mean_difference": 0.076, "mean_absolute_difference_as_percent_of_the_mean_size": 0.0, "mean_absolute_difference_in_changes_between_members_as_percent_of_their_mean_size": 13.7}}}, {"quantity": "shift from the substrate's own line, of a surface atom that the species has changed, in eV", "methods_and_checks": ["Plane-wave PAW DFT in VASP 6.6.1, as the difference of total energies with and without a core hole, corrected on a surface for the hole's periodic images. Each functional takes the same structure, which r²SCAN+rVV10 in our DFT code relaxed, mostly from a learned potential's proposal. Each element's binding energies are tied to one measured line, so the functionals' agreement on their size shows little, and it's their changes between members that test them. The runs have a frozen core, and on our test molecules r²SCAN's 2p shifts of Al, Si, P and S were on average 6 to 7% larger than all-electron PySCF's, by up to 0.6 eV, and some metals' were off by as large a share or more. A small shift whose initial- and final-state parts nearly cancel can be off by a larger one. A member with unlike atoms of an element gives the sort that its note names. Unless the quantity names an element, that atom can be of another element from one member to the next, as the one that binds comes first. Outside metals each face has its own zero, its vacuum level, so a change of binding energy between faces includes that of their potentials, and spectra wouldn't show it as it stands. Members can differ in their site and coverage, and their own records have the known errors."], "members": [{"member": "bare Co(0001)", "note": "2p3/2 of surface Co bonded to 9 Co, and to C and N of the species; its own record has a doubt; its sort is unchecked against measurements", "r²SCAN": -0.07, "RPBE": -0.17, "PBEsol": -0.18}, {"member": "bare Cu(111)", "note": "2p3/2 of surface Cu bonded to 9 Cu, and to N of the species; its sort is unchecked against measurements", "r²SCAN": -0.36, "RPBE": -0.35, "PBEsol": -0.34}, {"member": "bare Mo(110)", "note": "3d5/2 of surface Mo bonded to 10 Mo, and to 2 C and N of the species; its sort is unchecked against measurements", "r²SCAN": -0.13, "RPBE": -0.12, "PBEsol": -0.12}, {"member": "bare Ru(0001)", "note": "3d5/2 of surface Ru bonded to 9 Ru, and to N of the species; its sort is unchecked against measurements", "r²SCAN": -0.12, "RPBE": -0.11, "PBEsol": -0.08}, {"member": "bare W(110)", "note": "4f7/2 of surface W bonded to 10 W, and to N of the species; its sort is unchecked against measurements", "r²SCAN": -0.01, "RPBE": -0.03, "PBEsol": -0.03}], "agreement": {"margin": 0.1, "all methods": {"on_each_member's_sign": {"agree": 2, "disagree": 0, "too_close_to_tell": 3}, "on_each_pair's_order": {"agree": 4, "disagree": 0, "too_close_to_tell": 6}}, "RPBE against r²SCAN": {"on_each_member's_sign": {"agree": 3, "disagree": 0, "too_close_to_tell": 2}, "on_each_pair's_order": {"agree": 4, "disagree": 0, "too_close_to_tell": 6}, "mean_difference": -0.018, "mean_absolute_difference_as_percent_of_the_mean_size": 21.7, "mean_absolute_difference_in_changes_between_members_as_percent_of_their_mean_size": 32.9}, "PBEsol against r²SCAN": {"on_each_member's_sign": {"agree": 2, "disagree": 0, "too_close_to_tell": 3}, "on_each_pair's_order": {"agree": 4, "disagree": 0, "too_close_to_tell": 6}, "mean_difference": -0.012, "mean_absolute_difference_as_percent_of_the_mean_size": 29.0, "mean_absolute_difference_in_changes_between_members_as_percent_of_their_mean_size": 44.7}}}]}